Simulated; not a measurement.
{"formula": "La3YSn2", "space_group": "Ibam", "property": "Bader charges", "method": {"name": "r²SCAN, with Bader's analysis of the density", "program": "our DFT code", "known_error": "In our tests on over 100 crystals, our DFT code's and VASP's mean charges of an element differed by 0.01 e in the median, and by about 0.3 e at most, in perchlorates, where our DFT code's match a calculation with all the electrons."}, "notes": ["Sites are numbered by element in the order of the structure's list, and are given only where an element's atoms differ by 0.05 e or more.", "A Bader charge is not an oxidation state: in a salt it's usually smaller, and in an alloy it also counts how the atoms share the space.", "Our own script averages the atoms' charges, and gives any maximum of the density on a bond between two like atoms of a non-metal or metalloid to those atoms.", "Electrons between the atoms, as in an electride, count as an atom's unless the density has a maximum there.", "The values leave out spin–orbit coupling.", "The remaining notes are on the crystal's structure and ground state.", "r²SCAN can give a metal moments that are too large, or that the real one lacks, and can choose the wrong order."], "values": {"mean_charges_e": {"La": 1.08, "Y": 1.04, "Sn": -2.14}, "charges_of_unlike_sites_e": {"La1": 0.73, "La2": 1.26}, "mean_basin_volumes_Å3": {"La": 28.9, "Y": 22.5, "Sn": 45.9}}, "structure": {"cell": {"a": 6.727, "b": 17.713, "c": 6.753}, "sites": [["La", "4a", 0, 0, 0.25], ["La", "8j", 0.2499, 0.1801, 0], ["Y", "4b", 0.5, 0, 0.25], ["Sn", "8j", 0.2391, 0.3697, 0]], "relaxed_in": "r²SCAN", "starting_structure": "a calculated one from the Alexandria database"}, "ground_state": {"method": "r²SCAN", "program": "our DFT code", "energy_above_hull_meV_per_atom": 26, "magnetic_order": "ferromagnetic"}, "run_times": {"this_property": ["Our DFT code, r²SCAN single point with Bader charges (12 atoms, 256 k-points, spin-polarised): 90 s on 16 vCPUs (AMD EPYC)."]}}